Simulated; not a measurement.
{"formula": "Fe13Ni3", "space_group": "Amm2", "property": "relaxed structure and formation energy", "method": {"name": "r²SCAN", "program": "dft", "known_error": "On magnetic metals in our tests, it missed measured formation enthalpies by 0.08 eV per atom and volumes by 2% on average. Its competing phases and elements may have used any of our builds. Put on one zero, their energies agreed within 0.13 meV per atom in nine of ten, but about one magnetic run in fifty ended in another state."}, "notes": ["A learned potential took the relaxation's first steps, and DFT finished it. No distortion of lower symmetry was looked for, except any that an order of spins or orbitals brings, so the crystal may be unstable against one.", "The hull is built from a list of measured and predicted phases of these elements, in the same method. Most of those were relaxed by a learned potential and then loosely by DFT, which in a few left the potential's cell as it was.", "In our tests the cohesive energies of 22 transition metals missed by 0.4 eV per atom on average, and a compound carries its elements' errors in proportion.", "The states at the Fermi level are averaged over about 0.1 eV.", "A label such as Fe1 counts that element's sites, in the structure's order.", "The formation energy is relative to ferromagnetic bcc Fe and ferromagnetic fcc Ni.", "r²SCAN puts the magnetic metals Cr, Fe and Co too low in energy beside many of their compounds, so one that has been made can seem unstable, most of all where that element is among its competing phases. In our tests, the formation energies of CoSb, Co₂P, Zr₂Co, HfCo₂, FeGe, FeSi and Cr₃Si lay about 0.1 to 0.2 eV per atom above measured ones, but those of Pt's alloys with Cr or Fe (CrPt₃, FePt, FePt₃ and Fe₃Pt) lay about as far below.", "r²SCAN can give a metal moments that are too large, or that the real one lacks, and can choose the wrong order."], "structure": {"cell": {"a": 5.683, "b": 8.089, "c": 8.079}, "sites": [["Fe", "2a", 0, 0, 0], ["Fe", "2a", 0, 0, 0.4977], ["Fe", "2b", 0.5, 0, 0.5], ["Fe", "4c", 0.2506, 0, 0.7492], ["Fe", "4d", 0, 0.2482, 0.7494], ["Fe", "4e", 0.5, 0.2462, 0.2493], ["Fe", "8f", 0.2506, 0.2489, 0.9998], ["Ni", "2b", 0.5, 0, 0.9949], ["Ni", "4c", 0.2468, 0, 0.2507]], "relaxed_in": "r²SCAN", "before_relaxation": {"source": "a calculated one from the Alexandria database", "space_group": "Amm2", "cell": {"a": 5.752, "b": 8.038, "c": 8.04}, "sites": [["Fe", "2a", 0, 0, 0], ["Fe", "2a", 0, 0, 0.4966], ["Fe", "2b", 0.5, 0, 0.5019], ["Fe", "4c", 0.2493, 0, 0.7493], ["Fe", "4d", 0, 0.2483, 0.7492], ["Fe", "4e", 0.5, 0.2488, 0.2481], ["Fe", "8f", 0.2494, 0.2499, 0.9998], ["Ni", "2b", 0.5, 0, 0.9952], ["Ni", "4c", 0.2526, 0, 0.2517]]}}, "values": {"formation_energy_eV_per_atom": -0.041, "energy_above_hull_meV_per_atom": 15, "cohesive_energy_eV_per_atom": 4.7, "band_gap_eV": 0.0, "states_at_fermi_level_per_eV_per_atom": 0.67, "unenhanced_sommerfeld_coefficient_mJ_per_K2_per_mol_of_atoms": 1.59, "density_g_per_cm3": 8.07, "volume_Å3_per_atom": 11.61, "magnetic_order": "ferromagnetic", "kind_of_order_is_decided_in_this_method": true, "net_moment_μB_per_formula_unit": 38.33, "dimensions_of_bonding": 3, "is_polar": true, "nearest_neighbours_Å": {"Fe–Ni": 2.44}, "neighbours": {"Fe1 and Fe6": "4 Ni (2 at 2.46 and 2 at 2.84 to 2.86 Å) and 10 Fe (6 at 2.46 to 2.49 and 4 at 2.84 to 2.88 Å)", "Fe2, Fe3 and Fe5": "2 Ni at 2.44 to 2.48 Å and 12 Fe (6 at 2.46 to 2.48 and 6 at 2.84 to 2.88 Å)", "Fe4": "1 Ni at 2.44 Å and 13 Fe (7 at 2.46 to 2.49 and 6 at 2.83 to 2.86 Å)", "Fe7": "3 Ni (1 at 2.46 and 2 at 2.86 Å) and 11 Fe (7 at 2.46 to 2.48 and 4 at 2.83 to 2.86 Å)", "Ni1": "12 Fe (6 at 2.44 to 2.46 and 6 at 2.84 to 2.86 Å) and 2 Ni at 2.52 Å", "Ni2": "11 Fe (7 at 2.44 to 2.48 and 4 at 2.86 Å) and 3 Ni (1 at 2.52, 1 at 2.81 and 1 at 2.88 Å)"}, "lowest_mixture_of_other_formulas": [{"formula": "Fe8Ni", "space_group": "I4/mmm", "share_of_atoms": 0.804, "formation_energy_eV_per_atom": -0.044, "structure_is_from": "Alexandria"}, {"formula": "FeNi", "space_group": "P4/mmm", "share_of_atoms": 0.196, "formation_energy_eV_per_atom": -0.105, "structure_is_from": "the Materials Project"}], "energy_above_that_mixture_meV_per_atom": 15}, "notes_on_the_results": {"notes": ["Another structure of this formula, one built by analogy in space group P4/mmm, lies 5 meV per atom below the crystal, which counts as a tie, and has nearly the same volume."]}, "run_times": {"relaxation_and_ground_state": ["The learned potential PET-OMat, first guess at the structure, which DFT may not use (16 atoms): 10 s on 4 vCPUs (Intel Xeon).", "r²SCAN single point, 39 runs: from 19 s (16 atoms, 48 k-points, spin-polarised) to 6.4 min (16 atoms, 250 k-points, spin-polarised, light settings) on 4 vCPUs, summing to 84 min.", "r²SCAN single point, 10 runs (spin-polarised, light settings): from 14 s (16 atoms, 250 k-points) to 78 s (32 atoms, 128 k-points) on 16 vCPUs, summing to 6.0 min.", "r²SCAN single point (32 atoms, 128 k-points, spin-polarised, light settings): 4 s on one H100 GPU.", "r²SCAN relaxation (16 atoms, 200 k-points, spin-polarised, 6 steps): 37 s on 16 vCPUs (AMD EPYC).", "r²SCAN relaxation (16 atoms, 200 k-points, spin-polarised, 11 steps): 8 s on one H100 GPU.", "r²SCAN relaxation (16 atoms, 200 k-points, spin-polarised, 2 steps): 1.7 min on 4 vCPUs (Intel Xeon 6975P-C).", "r²SCAN single point, 2 runs (16 atoms, spin-polarised): 6.2 min (250 k-points, light settings) and 14 min (432 k-points) on 4 vCPUs (Intel Xeon Platinum 8488C).", "r²SCAN single point (16 atoms, 250 k-points, spin-polarised, light settings): 71 s on one H100 GPU.", "r²SCAN single point, with its SCF unconverged (16 atoms, 250 k-points, spin-polarised, light settings): 11 min on 4 vCPUs (AMD EPYC 9R45).", "r²SCAN relaxation (16 atoms, 200 k-points, spin-polarised, 6 steps): 5.0 min on 16 vCPUs (AMD EPYC).", "r²SCAN single point with band energies (16 atoms, 432 k-points, bands at 185 k-points, spin-polarised): 2.9 min on 4 vCPUs (AMD EPYC 9R45).", "Together these used 11 vCPU-hours and 83 s of an H100."]}}